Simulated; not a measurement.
{"formula": "CaZnSnAs2", "space_group": "Cmc2_1", "property": "elastic stiffness", "method": {"name": "r²SCAN, from the stresses under strains of about 1% with the atoms relaxed, at 0 K", "program": "dft", "known_error": "In our tests of r²SCAN on semiconductors and insulators without moments, the bulk modulus was typically 6% from the measured one (167 crystals), and the shear modulus 4%, mostly too high (57)."}, "notes": ["The constants are the independent ones, in Voigt's notation, with x along a and y in the plane of a and b.", "The first three moduli are a polycrystal's, as Hill's means of Reuss's and Voigt's bounds, and they give the sound speeds and the Debye temperature. The hydrostatic bulk modulus is a single crystal's, in the limit of zero pressure. The minimum conductivity is Cahill's estimate of what vibrations alone would carry in the same solid fully disordered, at high temperature, and isn't the crystal's.", "An elastically stable crystal can still have unstable vibrations.", "The values leave out spin–orbit coupling."], "values": {"bulk_modulus_GPa": 46.5, "shear_modulus_GPa": 26.7, "young_modulus_GPa": 67.1, "poisson_ratio": 0.26, "elastically_stable": true, "elastic_constants_GPa": {"C11": 110, "C12": 28.5, "C13": 19.9, "C22": 66.7, "C23": 33.5, "C33": 81.1, "C44": 21.6, "C55": 22.7, "C66": 36.0}, "density_g_per_cm3": 5.03, "hydrostatic_bulk_modulus_GPa": 46.1, "bulk_modulus_bounds_GPa": [46.1, 46.9], "shear_modulus_bounds_GPa": [25.5, 27.8], "universal_anisotropy_index": 0.47, "bulk_over_shear_modulus": 1.74, "young_moduli_along_x_y_z_GPa": [97.7, 49.0, 64.0], "linear_compressibilities_along_x_y_z_per_TPa": [5.42, 9.02, 7.27], "longitudinal_sound_speed_km_per_s": 4.04, "transverse_sound_speed_km_per_s": 2.3, "mean_sound_speed_km_per_s": 2.56, "debye_temperature_K": 262, "minimum_lattice_thermal_conductivity_W_per_m_K": 0.57}, "structure": {"cell": {"a": 4.095, "b": 14.641, "c": 8.237}, "sites": [["Ca", "4a", 0, 0.1757, 0], ["Zn", "4a", 0, 0.3967, 0.1929], ["Sn", "4a", 0, 0.0841, 0.3632], ["As", "4a", 0, 0.1957, 0.6355], ["As", "4a", 0, 0.4746, 0.4678]], "relaxed_in": "r²SCAN", "starting_structure": "a calculated one from the Open Quantum Materials Database"}, "ground_state": {"method": "r²SCAN", "program": "dft", "energy_above_hull_meV_per_atom": 84, "magnetic_order": "none"}, "notes_on_the_results": {"notes": ["The remaining notes are on the crystal's structure and ground state.", "At its size, the gap in r²SCAN is typically 20 to 40% too narrow, by our tests, and can be under half the real one."]}, "run_times": {"this_property": ["r²SCAN relaxation in a fixed cell for the elastic constants, 6 runs (10 atoms, 80 k-points): from 18 s (5 steps) to 22 s (6 steps) on 16 vCPUs (AMD EPYC), summing to 1.9 min.", "r²SCAN relaxation in a fixed cell for the elastic constants (10 atoms, 80 k-points, 3 steps): 25 s on 4 vCPUs (AMD EPYC).", "Together these used 32 vCPU-minutes."]}}